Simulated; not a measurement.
{"material": "amorphous Sb₁₈Te₅₂Se₃₀", "nominal_atomic_percent": {"Sb": 18.0, "Se": 30.0, "Te": 52.0}, "how_its_cells_were_made": "A learned potential (a NEP) cooled 6 melts of about 100 atoms (starting temperature 1200 K) at 0.7 K/ps, under 0.3 GPa, and another, PET-MAD, annealed them. VASP, in r²SCAN+rVV10 without spin, then relaxed each glass's atoms and volume at 0 K. The melts were cooled under a load, which was chosen to bring six trial glasses near their measured densities. So fast a quench leaves more disorder than a real glass has, and the composition may really crystallise or unmix.", "cell": "Number 2 of 6. One cell's values scatter about the glass's.", "atoms_in_the_cell": {"Sb": 18, "Se": 30, "Te": 52}, "structure": {"method": "A learned potential's quench, last relaxed in r²SCAN+rVV10 by our DFT code.", "cubic_cell_side_angstrom": 15.015, "positions_angstrom": {"Sb": [[6.98, 7.17, 0.52], [4.67, 4.98, 12.83], [3.95, 4.7, 1.63], [6.34, 10.72, 3.24], [11.29, 11.45, 10.48], [12.28, 1.93, 0.19], [14.74, 12.48, 10.53], [1.5, 0.2, 8.02], [5.25, 1.27, 7.76], [13.65, 6.4, 3.69], [0.6, 0.35, 1.64], [6.61, 8.78, 10.88], [6.72, 7.02, 4.25], [13.25, 13.26, 14.26], [12.2, 14.19, 3.33], [9.48, 12.45, 5.14], [14.95, 3.25, 9.56], [2.99, 2.06, 4.37]], "Se": [[7.44, 9.38, 8.37], [1.02, 6.07, 2.5], [5.2, 8.0, 13.23], [11.36, 12.0, 7.82], [7.57, 1.31, 1.97], [10.3, 14.91, 5.06], [2.64, 5.49, 14.36], [8.37, 10.25, 11.98], [2.66, 2.44, 7.58], [14.29, 0.95, 13.72], [3.05, 5.28, 10.31], [3.11, 2.14, 1.7], [7.63, 12.96, 3.41], [8.47, 6.09, 2.5], [13.54, 10.21, 10.37], [8.03, 9.33, 4.65], [11.13, 14.67, 0.89], [0.57, 0.78, 10.37], [14.41, 12.87, 1.57], [13.42, 9.02, 3.33], [5.99, 4.22, 0.13], [13.68, 2.06, 2.36], [12.44, 13.71, 11.07], [10.58, 8.38, 8.85], [5.02, 7.69, 2.11], [7.95, 6.37, 11.04], [0.3, 11.83, 13.16], [11.32, 11.76, 3.41], [0.94, 0.17, 4.24], [1.4, 8.18, 1.49]], "Te": [[11.27, 1.13, 8.86], [12.7, 8.88, 14.57], [2.42, 7.98, 9.55], [3.71, 2.31, 11.97], [4.01, 14.08, 8.95], [2.69, 12.65, 1.01], [4.97, 15.0, 4.71], [4.49, 10.79, 5.63], [4.73, 0.5, 14.1], [14.04, 6.48, 9.28], [4.54, 11.05, 10.68], [13.79, 2.0, 6.73], [9.04, 2.21, 13.25], [11.31, 11.17, 14.05], [7.93, 14.96, 7.62], [3.35, 9.78, 13.15], [0.92, 3.07, 14.03], [8.22, 13.21, 9.75], [11.57, 8.8, 6.58], [10.84, 6.35, 5.41], [8.17, 3.53, 7.45], [12.37, 2.91, 10.71], [2.98, 13.04, 4.84], [10.68, 7.66, 1.29], [5.39, 13.19, 1.04], [2.34, 13.65, 13.42], [11.08, 3.09, 6.9], [14.94, 4.77, 12.04], [0.03, 10.7, 6.6], [9.39, 6.45, 13.09], [5.52, 3.98, 4.46], [11.37, 5.86, 9.51], [2.03, 10.78, 8.58], [6.93, 11.46, 13.96], [1.24, 8.41, 12.05], [6.33, 14.22, 12.07], [11.91, 7.32, 12.13], [9.21, 2.95, 0.91], [0.09, 3.79, 5.06], [6.02, 2.48, 10.36], [8.38, 6.22, 6.8], [4.61, 7.45, 7.1], [7.79, 2.33, 4.37], [0.77, 6.06, 6.61], [8.63, 14.47, 13.59], [5.15, 5.17, 8.78], [8.15, 9.88, 0.93], [12.36, 5.48, 1.31], [6.16, 11.57, 8.23], [13.64, 12.98, 7.32], [3.03, 6.54, 4.98], [0.89, 9.63, 3.54]]}}, "density": {"method": "The volume that VASP's r²SCAN+rVV10 gave after the learned potential's quench.", "known_error": "It was about 4% under the measured density in 32 chalcogenide glasses and films.", "g_per_cm3": 5.49}, "thermal_conductivity": {"method": "Calculated by the harmonic theory of Allen and Feldman, in r²SCAN+rVV10 without spin, by our plane-wave PAW DFT code. That relaxed the cell's atoms again at its volume, to 0.003 eV/Å, and found its force constants by perturbation theory, at 300 eV and Γ. They were interpolated to 4×4×4 wavevectors. The long-ranged forces of the Born charges are left out in this cell, where the filled and empty levels at that k-point, which may be a defect's, lie within 0.5 eV, and the levels there are smeared by 0.05 eV. A mode's diffusivity sums its couplings to the others by the heat flux, and we gave that sum's delta function a Gaussian's standard deviation of 0.28 meV, which is four spacings of the lower half of the modes. The modes have Bose–Einstein statistics, and the structure is frozen at every temperature. Anharmonicity, the long free paths of sound waves, any electrons' heat and a film's interfaces are left out.", "known_error": "It usually reads low, and it failed its check on changes. For about 35 chalcogenide glasses and films at room temperature, it gave a median of about 0.75 of the measured value, and 0.6 to 1.15 for eight in ten. Most bulk selenides read about 0.7, as did Ge₂Sb₂Te₅, the best-measured film, while one laboratory's films and two Te-rich glasses mostly read high. It followed the changes among bulk Ge–Ga–Se glasses, but among like tellurides it did worse than assuming none. Other temperatures are unchecked, and many such glasses soften or crystallise below 600 K.", "at_300_k_w_per_m_k": 0.149, "along_x_y_and_z_at_300_k_w_per_m_k": [0.154, 0.143, 0.149], "by_temperature_w_per_m_k": {"100 K": 0.139, "150 K": 0.145, "200 K": 0.147, "250 K": 0.148, "300 K": 0.149, "400 K": 0.149, "500 K": 0.149, "600 K": 0.15}}, "run_times": ["r²SCAN+rVV10 relaxation, perturbation theory and Allen–Feldman sums in our DFT code (100 atoms): 3,078 s on 16 vCPUs (AMD EPYC)."]}